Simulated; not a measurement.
{"formula": "Pb3Cu3(PO4)4", "space_group": "C2/c", "property": "refractive index and optical absorption", "method": {"name": "r²SCAN by independent particles, moved to HSE06's gap, without excitons, local fields, phonons or spin–orbit coupling", "program": "dft", "known_error": "We have no test on magnets, and in our tests on 54 other crystals with direct gaps over 1.2 eV, it missed the refractive index measured below the gap by 3% on average."}, "notes": ["The onsets share the error of HSE06's gap. In our tests on nine magnetic oxides of copper, HSE06's gap was always wider than the measured one, by 1.4 eV on average.", "Coordinates of k are in the reciprocal axes of the conventional cell.", "The remaining notes are on the crystal's structure and ground state.", "r²SCAN can choose the wrong magnetic order, or give one to a crystal that really has none."], "caution": "Some of these results are doubtful; see the notes after them.", "values": {"refractive_index_at_long_wavelengths": 1.81, "electronic_permittivity": 3.29, "refractive_index_at_589_nm": 1.85, "refractive_index_at_589_nm_by_polarisation": {"at 45° from c": 1.81, "along b": 1.85, "at 19° from a": 1.89}, "birefringence_at_long_wavelengths": 0.067, "birefringence_at_589_nm": 0.077, "abbe_number": 30, "onset_of_direct_absorption_at_1_per_μm_eV": 3.67, "onset_above_band_gap_eV": 0.04, "onset_of_direct_absorption_at_10_per_μm_eV": 4.88, "direct_absorption_at_589_nm_per_μm": 0, "efficiency_of_an_ideal_solar_cell_0.5_μm_thick_by_direct_absorption_percent": 0.6}, "structure": {"cell": {"a": 17.726, "b": 4.924, "c": 17.95, "beta": 115.99}, "sites": [["Pb", "4e", 0, 0.2113, 0.25], ["Pb", "8f", 0.1075, 0.196, 0.0949], ["Cu", "4c", 0.25, 0.25, 0], ["Cu", "8f", 0.225, 0.2198, 0.3532], ["P", "8f", 0.1354, 0.2432, 0.4698], ["P", "8f", 0.1512, 0.2752, 0.7378], ["O", "8f", 0.054, 0.1659, 0.473], ["O", "8f", 0.0665, 0.1313, 0.709], ["O", "8f", 0.1333, 0.1785, 0.385], ["O", "8f", 0.1413, 0.4152, 0.242], ["O", "8f", 0.1555, 0.4547, 0.9935], ["O", "8f", 0.1777, 0.2156, 0.6662], ["O", "8f", 0.2079, 0.067, 0.5371], ["O", "8f", 0.2185, 0.1736, 0.8215]], "relaxed_in": "r²SCAN", "starting_structure": "a calculated one from the Materials Project"}, "ground_state": {"method": "r²SCAN", "program": "dft", "energy_above_hull_meV_per_atom": 0, "magnetic_order": "ferrimagnetic", "kind_of_order_is_decided_in_this_method": false}, "notes_on_the_results": {"notes": ["Every transition is moved up by 2.34 eV, which makes the least direct gap 3.67 eV, as in HSE06. The band gap in HSE06 is 3.62 eV, and without phonons nothing is absorbed between the two.", "The transition across r²SCAN's least direct gap, at a point near k = (0.24, 0.53, −0.14), is weak: its Kane energy 2|p|²/m is 0.04 eV, as a mean over polarisations. Several states lie at each end, and the Kane energy is summed over those at one end. No transition at that point up to 3.0 eV higher has a mean Kane energy of 1 eV.", "Some polarisation reaches 1 per μm at 3.67 eV, and at 4.08 eV all of them do, a spread of 0.41 eV. The first polarisation lies along b and the last nearly perpendicular to the bc plane, 90° apart.", "Up to 11 eV, the mean ε₂, smoothed by 0.1 eV, has peaks of 0.62 at 3.8 eV, 1.1 at 5.4 eV and 4.0 at 9.5 eV.", "The shift exceeds the gap that it corrects, so the strength of the absorption near the edge is uncertain. Where that absorption is strong, the index is uncertain too, even at long wavelengths. In a magnet one shift for all transitions is crude, and those within an ion's own shell, which colour many such crystals, are missing. If p, d or f levels of Pb form a band edge, spin–orbit coupling mixes them, which can brighten a weak or forbidden transition, though not one that parity forbids, and can shrink the spread between polarisations.", "The remaining notes are on the crystal's structure and ground state.", "The magnetic order is undecided, since the lowest states are too close to rank with confidence.", "Without a U, the gap in r²SCAN of a compound with moments on an open d shell can be several times too narrow."]}, "run_times": {"this_property": ["HSE06 single point with band energies (52 atoms, 15 k-points, bands at 7 k-points, spin-polarised): 2.1 min on 32 vCPUs (AMD EPYC).", "r²SCAN single point with independent-particle optics (52 atoms, 64 k-points, 368 bands, k·p interpolation between the k-points, spin-polarised): 2.0 min on 16 vCPUs (AMD EPYC).", "r²SCAN single point with independent-particle optics (52 atoms, 64 k-points, 1 k-point for the optics, 66 empty bands, spin-polarised): 2.5 min on 16 vCPUs (AMD EPYC).", "Together these used 2.3 vCPU-hours."]}}